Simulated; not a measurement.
{"formula": "C15H15Br2NO4", "space_group": "P-1", "property": "effective masses", "method": {"name": "r²SCAN+rVV10 without spin–orbit coupling or phonons, as the bare bands' conductivity masses, averaged over each edge's carriers at 300 K", "program": "The DFT code and BoltzTraP2 26.3.1"}, "notes": ["A carrier's mass is the harmonic mean over directions.", "The distance to the next band is the least at one k-point, among the states within 0.1 eV of the edge.", "A density-of-states mass gives the effective density of states at 300 K, and can lie under the conductivity mass where a band isn't parabolic.", "Values are capped at 50 mₑ. A heavier mass is only rough, and the interpolation's noise can make it far too light.", "Coordinates of k are in the reciprocal axes of the conventional cell.", "The remaining notes are on the crystal's structure and ground state.", "In a crystal of molecules, the gap in r²SCAN+rVV10 was typically 35 to 45% narrower than by G₀W₀ in our tests."], "values": {"electron_mass_mₑ": 18, "electron_masses_by_direction_mₑ": {"at 19° from the normal to the ac plane": 9.4, "at 16° from a": 23, "at 3° from the normal to the ab plane": "over 50"}, "electron_density_of_states_mass_mₑ": 7.7, "effective_density_of_conduction_states_at_300_K_per_cm3": 5.3e+20, "conduction_bottom_at": "zone-boundary point k = (−0.5, 0.5, 0.5)", "distance_to_the_next_conduction_band_eV": 0.01, "hole_mass_mₑ": 11, "hole_masses_by_direction_mₑ": {"at 2° from a": 4.5, "at 12° from the normal to the ac plane": 28, "normal to the ab plane": "over 50"}, "hole_density_of_states_mass_mₑ": 7.2, "effective_density_of_valence_states_at_300_K_per_cm3": 4.9e+20, "valence_top_at": "zone-boundary point k = (−0.5, 0.5, 0.5)", "distance_to_the_next_valence_band_eV": 0.17}, "structure": {"cell": {"a": 6.872, "b": 10.629, "c": 11.43, "alpha": 99.59, "beta": 94.57, "gamma": 104.61}, "sites": [["C", "2i", 0.0646, 0.2941, 0.2395], ["C", "2i", 0.0753, 0.7682, 0.9716], ["C", "2i", 0.0927, 0.1701, -0.0081], ["C", "2i", 0.1194, 0.6834, 0.0592], ["C", "2i", 0.1405, 0.5348, 0.3229], ["C", "2i", 0.2057, 0.4046, 0.45], ["C", "2i", 0.217, 0.6173, 0.4305], ["C", "2i", 0.2196, 0.9496, 0.3868], ["C", "2i", 0.2254, 0.3, 0.5038], ["C", "2i", 0.2469, 0.7601, 0.4593], ["C", "2i", 0.2679, 0.868, 0.9553], ["C", "2i", 0.2599, 0.5367, 0.5132], ["C", "2i", 0.3008, 0.3302, 0.6245], ["C", "2i", 0.3371, 0.5654, 0.6337], ["C", "2i", 0.3558, 0.4612, 0.6882], ["H", "2i", -0.0192, 0.6089, 0.0662], ["H", "2i", 0.0417, 0.1054, 0.9043], ["H", "2i", 0.0901, 0.5567, 0.239], ["H", "2i", 0.1318, 0.1119, 0.0553], ["H", "2i", 0.1452, 0.9802, 0.4631], ["H", "2i", 0.152, 0.9715, 0.306], ["H", "2i", 0.1762, 0.7457, 0.1473], ["H", "2i", 0.1832, 0.1995, 0.4542], ["H", "2i", 0.2273, 0.2469, -0.0164], ["H", "2i", 0.2391, 0.9273, 0.8902], ["H", "2i", 0.2332, 0.6337, 0.0307], ["H", "2i", 0.3309, 0.934, 1.0411], ["H", "2i", 0.3802, 0.8167, 0.9265], ["H", "2i", 0.3813, 0.9996, 0.405], ["H", "2i", 0.3809, 0.6665, 0.6829], ["O", "2i", 0.0022, 0.6694, 0.8578], ["O", "2i", 0.0713, 0.185, 0.253], ["O", "2i", 0.1873, 0.8082, 0.3653], ["O", "2i", 0.3164, 0.8279, 0.5575], ["N", "2i", 0.1328, 0.4059, 0.3326], ["Br", "2i", 0.3263, 0.1878, 0.6984], ["Br", "2i", 0.4629, 0.5039, 0.8524]], "relaxed_in": "r²SCAN+rVV10", "starting_structure": "a measured one from the Crystallography Open Database"}, "ground_state": {"method": "r²SCAN+rVV10", "program": "dft", "energy_above_hull_meV_per_atom": 241, "magnetic_order": "none"}, "notes_on_the_results": {"notes": ["Electrons, whose edge lies at the zone-boundary point k = (−0.5, 0.5, 0.5): 9.36 mₑ at 19° from the normal to the ac plane, 22.8 at 16° from a and 57 at 3° from the normal to the ab plane, with a harmonic mean of 17.8. Their density-of-states mass, with all bands and valleys, is 7.65 mₑ. At the edge's own wavevector, the next band lies 0.12 eV higher. Among the states within 0.1 eV of the edge, that vertical distance falls to about 0.01 eV.", "Holes, whose edge lies at the zone-boundary point k = (−0.5, 0.5, 0.5): 4.49 mₑ at 2° from a, 27.7 at 12° from the normal to the ac plane and 330 normal to the ab plane, with a harmonic mean of 11.5. Their density-of-states mass, with all bands and valleys, is 7.21 mₑ. At the edge's own wavevector, the next band lies 0.28 eV lower. Among the states within 0.1 eV of the edge, that vertical distance falls to about 0.17 eV."], "on_the_method": {"known_error": "We have no test on crystals of molecules or on bands as narrow as its electrons' and holes', whose masses depend strongly on the functional, and whose real carriers often hop as small polarons."}}, "run_times": {"this_property": ["r²SCAN+rVV10 single point with band energies, 4 runs (74 atoms, 12 k-points): from 21 s (bands at 37 k-points) to 71 s (bands at 320 k-points) on 16 vCPUs (AMD EPYC), summing to 3.3 min.", "BoltzTraP2, band interpolation and Boltzmann transport (74 atoms, 7 bands, 238 irreducible k-points): 2 s on 4 vCPUs (AMD EPYC).", "Together these used 52 vCPU-minutes."]}}